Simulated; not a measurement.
{"formula": "Y2Cu2Sn", "space_group": "P4/mbm", "property": "optical response and colour of a metal", "method": {"name": "r²SCAN", "program": "dft", "known_error": "In our tests on 21 metals, its reflectance near 633 nm missed the measured one by 4 percentage points in the median, but by 19 to 28 in copper, TiN and AuAl₂, and in an earlier test by 38 in VN."}, "notes": ["The spectrum is that of independent particles, without local fields or spin–orbit coupling. The free electrons' damping isn't calculated, but taken as 0.1 eV. The transitions between bands are smeared by 0.1 eV, and their lifetimes, which would smooth peaks and dips, are left out.", "A reflectance is a flat surface's at normal incidence, and the colour is that of its mirror reflection in daylight. They and ε are means over polarisations. The film is free-standing and has that mean ε, and the sunlight is AM1.5G. The sphere is far smaller than the wavelength, and a value for a range is a mean over photon energy. The dip is the lowest clear local minimum from 390 to 750 nm, and its place is only rough.", "r²SCAN puts the filled d bands of Cu too high, so any transitions from them begin too low, in a true metal by some tenths of an eV.", "The lowest plasmon is taken as the first energy at which ε₁ rises through zero with an ε₂ under 2, or under 5 if that zero is sharp. The strongest peak of energy loss can lie far higher. Over 8 eV ε₁ often grazes zero, so the plasmon can be many eV wide, and another zero could have counted. Its energy hasn't been tested against measurement."], "caution": "The crystal's structure or ground state is in some doubt; see the notes after the results.", "structure": {"cell": {"a": 7.403, "c": 3.827}, "sites": [["Y", "4g", 0.1727, 0.6727, 0], ["Cu", "4h", 0.3807, 0.8807, 0.5], ["Sn", "2b", 0, 0, 0.5]], "relaxed_in": "r²SCAN", "starting_structure": "a calculated one from the Alexandria database"}, "values": {"unscreened_plasma_energy_of_free_electrons_eV": 3.95, "least_unscreened_plasma_energy_over_polarisations_eV": 2.82, "polarisation_of_plasmon_and_onset": "along c", "lowest_plasmon_eV": 13.9, "interband_onset_eV": null, "reflectance_percent": {"450 nm": 48, "550 nm": 50, "633 nm": 50, "650 nm": 51}, "permittivity_at_633_nm": {"ε1": 3.6, "ε2": 15}, "dip_in_reflectance": {"wavelength_nm": 440, "reflectance_percent": 47}, "interband_ε2": {"0.5 eV": 46, "0.75 eV": 31, "1 eV": 36, "1.25 eV": 32, "1.5 eV": 21, "2 eV": 16, "3 eV": 14, "5 eV": 6.4}, "colour_CIELAB": {"L*": 76, "a*": 1, "b*": 2, "C*": 2}, "sunlight_absorbed_by_an_opaque_piece_percent": 42, "daylight_through_a_10_nm_film_percent": 26, "width_of_hyperbolic_range_eV": 0.0, "absorption_of_a_small_sphere_in_water_um2_per_um3": {"400 to 700 nm": 17, "700 to 1350 nm": 5.1}, "mean_interband_ε2_from_800_to_2500_nm": 32}, "ground_state": {"method": "r²SCAN", "program": "dft", "energy_above_hull_meV_per_atom": 55, "magnetic_order": "none"}, "notes_on_the_results": {"notes": ["The free electrons' plasma energy is 3.95 eV (2.8 across c and 5.6 along c). The plasmon is given for light polarised along c, where the crystal conducts best. That polarisation's ε₁ first rises through zero at 2.36 eV, but with an ε₂ of 7.8 that is too damped to count as a plasmon. The lowest zero that is sharp, or has little loss, is the plasmon at 13.90 eV.", "Up to 8 eV, the mean ε₂ of the transitions between bands has a local peak of 18 at 2.2 eV. For light polarised along c, the ε₂ of the transitions between bands is already over 1 at 0.3 eV, the lowest energy that is looked at, so no onset is given. A clear window, in which it stays under 1 just above the plasmon, is looked for only where the plasmon lies under 5 eV.", "At 633 nm, by axis, ε is 7.7 + 19i across c and −4.7 + 7.5i along c. Depending on the polarisation, it reflects 48% across c and 55% along c, a contrast of 6 points by the unrounded values.", "The absorption of a small sphere of it in water has no strong, clear peak between 0.5 and 5 eV, but rises to 81 μm² per μm³ by 5 eV. The sphere's plasmon needs ε₁ near −3.5 and a small ε₂.", "From 0.48 eV to 1.28 eV, ε₁ is negative for one polarisation and positive for another, and that is the widest of several such stretches. But to count as hyperbolic it has to be larger in size than ε₂ in both, and no such range is 0.05 eV wide. Within that stretch it comes nearest at 0.76 eV, where ε is 20 + 34i across c and −51 + 36i along c.", "The remaining notes are on the crystal's structure and ground state.", "Another structure of this formula, one from Alexandria in space group Cmmm, lies 13 meV per atom below the crystal."]}, "run_times": {"this_property": ["r²SCAN single point with independent-particle optics (10 atoms, 300 k-points, 150-point k-mesh for the optics, 158 bands, k·p interpolation between the k-points): 59 s on 4 vCPUs (AMD EPYC)."]}}